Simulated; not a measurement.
{"step": "PtF6* + H* → PtF5* + HF*", "covered_by": "H*, 4 in the cell, or 2.5 a nm²", "face": "PtSi(011)", "about": "Part of a network of reactions for the thermal atomic layer deposition of PtSi on itself. The slab was cut from the crystal at rev-vdW-DF2's lattice (a = 5.657, b = 3.626, c = 5.967 Å), and is 8.2 Å thick, with its lowest 50% of atoms held and Si outermost. In rev-vdW-DF2 it had the lowest surface energy of 37 endings of 9 low-index faces that aren't polar, each in its smallest cell, at chemical potentials midway between those of the film's equilibria with its two neighbouring solids. In rev-vdW-DF2's tests of this slab with Cl, CO and an adatom, a finer k-mesh than the energies' moved an energy of adsorption by up to 0.02 eV (1.4%), and more held layers by 0.11 eV (9.7%), where the percentages are of those energies' mean size.", "method": "Plane-wave PAW DFT in our DFT code. rev-vdW-DF2 made the structures and vibrations, from starts that learned potentials proposed, and r²SCAN+rVV10, optB88-vdW and RPBE are single points on those structures. optB88-vdW is close kin to rev-vdW-DF2, so their agreement shows little. RPBE has no dispersion, so it binds large fragments too weakly, to the slab and to each other. A star marks what is adsorbed. Energies are electronic, with no zero-point energy unless they say so. PET-MAD ran with D3 dispersion. The slab is Pt48Si48, with its lowest 48 atoms held, in a cell of 1.58 nm² by 25 Å, with a dipole correction. Its k-mesh is 2×2 shifted for structures and 2×2 shifted for energies, which are extrapolated from a Gaussian smearing of 0.2 eV. Each energy had a search for lower electronic states. rev-vdW-DF2's also tested for a magnet, and the other methods have spin only where it found one. In a bond or a structure the slab's atoms are marked (s) and the layer's (l), and z is from the slab's highest atom under the layer alone. Atoms count as bonded within 1.22 times the sum of their covalent radii plus 0.1 Å, and hollows of different stacking aren't told apart. Wavenumbers are with the slab held still, so by the reduced mass the stretch of a bond to one of its atoms is too low, by up to about half where that atom is much the lighter. The layer is held still too, so the stretch of a heavy atom's bond to one of its light atoms can be several times too low. The layer's copies are spectators, and whatever the equation names is added to them. Every structure has that same count, which stay whole on the slab but are arranged anew, and its energy is taken against the layer alone, as its own search arranged it, which needn't be the lowest way. What is added can squeeze the spectators into the rest of a small cell, which can cost more than on a wide face at this coverage. Only a metal atom that is added, bare or in a complex, may bond to spectators, and not if one of its ligands is their like. Any other bond to one counts as another species, and so as another step. Whether such a layer would form, or last at a process's temperature, isn't tested here. Each reactant and product is at its lowest found, in a cell of its own with the whole layer. But PtF6* was sought by landing the free molecule, so a lower form may lie behind a barrier. A path may pass through such a form, and the values still count from the given one.", "the_layer_alone_in_rev-vdW-DF2": {"copies_by_their_bonds": {"H to 1 Si": 4}}, "search": "The learned potential PET-MAD began 36 scans and 80 guesses with the bonds half made, tried tops in 32 further arrangements of the spectators, and refined the lowest. DFT tried 2 of its lowest paths, and a lower one may exist. Moves between sites, of the spectators too, are taken to be faster than the step.", "known_errors": ["Against 15 barriers of small molecules on Ru, Rh, Ir and NiAl, derived from measurements (three are those of functionals that match molecular beams, one of them RPBE), the mean absolute error was 0.41 eV (46% of the mean size) in rev-vdW-DF2, 0.50 (55%) in r²SCAN+rVV10, 0.35 (39%) in optB88-vdW and 0.16 (18%) in RPBE. On average rev-vdW-DF2 put the 7 from the gas 0.56 eV (77%) too low, the 5 splittings on the surface 0.29 eV (31%) too low and the 3 recombinations 0.28 eV (22%) too high. In rev-vdW-DF2, 29 differences between them of over 0.2 eV (0.87 on average) were 58% off, and 86% had the right sign. So rev-vdW-DF2 missed our pass mark (0.2 eV and 25%, with differences under 50% off and 85% right in sign). RPBE met it. Trends between faces are barely tested. No measured case had a halogen, a precursor or a large ligand, or was on Mo or a silicide.", "In all 26 whole reactions that were checked against tabulated enthalpies (of metal halides, carbonyls and RuO₄), all four methods put the way from the gaseous precursor to the film too far uphill, by a mean 1.6 to 1.9 eV a molecule (47% to 57% of the mean size). Their spread doesn't show this error, and how it's shared among the steps is unknown.", "That check is of clean faces. Among spectators only two values were checked, water's binding among O on Ru and CO's barrier to burning among O on Rh (with 0.44 of a layer, against the measured 0.5), and the mean absolute error was 0.18 eV (20% of the mean size) in rev-vdW-DF2, 0.33 (37%) in r²SCAN+rVV10, 0.18 (21%) in optB88-vdW and 0.27 (30%) in RPBE. These are too few for a pass.", "A lower arrangement may exist. A fragment that is no step's reactant has seldom had such a start.", "It found one for 1 of the 2 that had none.", "In 14 random cases with no spin in the narrower cells, VASP's r²SCAN+rVV10 gave the saddles' heights over their two ends within 0.008 eV of this program's on average (1.0% of their mean size), and 0.04 eV at worst."], "outcome": "On the lowest proposed path DFT couldn't converge this step's saddle, so the barrier is only an estimate, which may be too high or too low. The top is no stationary point: DFT relaxed it with its reacting coordinates held where PET-MAD's path was highest, and with springs on any other bond within the adsorbate that was about to part. ", "in_rev-vdW-DF2": {"apart": {"PtF6*": "F to 1 Si (×2)", "H*": "H to 1 Si"}, "at_the_top": {"bonds_to_the_slab_Å": {"F6–Si(s)": [1.68], "F7–Si(s)": [1.68], "H8–Pt(s)": [1.73]}, "own_bonds_Å": {"Pt1–F2": 1.9, "Pt1–F3": 1.91, "Pt1–F4": 1.91, "Pt1–F5": 2.04, "Pt1–F6": 2.22, "Pt1–F7": 2.24}, "bader_charge_e": -1.64, "bader_charges_e": {"Pt1": 1.74, "F2": -0.47, "F3": -0.52, "F4": -0.47, "F5": -0.61, "F6": -0.81, "F7": -0.81, "H8": 0.29}, "work_function_eV": {"the_layer_alone": 4.96, "with_it": 6.26}, "wavenumbers_cm-1": "369i 34 48 64 82 96 120 131 165 173 189 193 218 224 242 254 486 504 506 569 582 602 679 983", "to_the_nearest_spectators_Å": ["F7–H(l) 3.77", "F6–H(l) 3.85", "F3–H(l) 5.15"]}}, "notes": ["The clean face's top is no saddle.", "Past the top further bonds part, to give PtF4* + HF* + F*, so the path doesn't end at the equation's products."], "doubts": ["Some of these results are doubtful; see the notes after them."], "notes_on_the_results": {"doubts": ["On PET-MAD 8 of 56 starts of PtF6* broke up, so it may split where it reaches the slab, as most of those starts put it in a ready hole in the layer. Its state is only the lowest that stayed whole."]}, "run_times": ["a search for a fragment's layers with the learned potential PET-MAD (133 atoms): 5,691 s on 16 vCPUs (AMD EPYC).", "anneals by molecular dynamics, and relaxations with a learned potential, and not DFT (100 atoms): 104 s on one shared H100.", "relaxations with a learned potential, and not DFT (100 atoms): 1 s on one shared H100.", "rev-vdW-DF2 relaxation of a slab in our DFT code, 4 runs (100 atoms): 81 to 150 s each on 16 vCPUs (AMD EPYC).", "rev-vdW-DF2 single point on a slab in our DFT code, with a search for lower electronic states, 4 runs (100 to 108 atoms): 39 to 384 s each on 16 vCPUs (AMD EPYC).", "a search for a fragment's poses with the learned potential PET-MAD (103 atoms): 960 s on 16 vCPUs (AMD EPYC).", "a search for a step's saddles with the learned potential PET-MAD, 2 runs (104 to 108 atoms): 3,393 to 3,461 s each on 16 vCPUs (AMD EPYC).", "a search for a fragment's poses among spectators with the learned potential PET-MAD (107 atoms): 257 s on 16 vCPUs (AMD EPYC).", "rev-vdW-DF2 search for a saddle and its ends in our DFT code, with the learned potential PET-MAD choosing the steps (108 atoms): 6,797 s on 16 vCPUs (AMD EPYC).", "r²SCAN+rVV10 single point on a slab in our DFT code, with a search for lower electronic states, 2 runs (100 to 108 atoms): 139 to 766 s each on 16 vCPUs (AMD EPYC, Intel Xeon).", "optB88-vdW single point on a slab in our DFT code, with a search for lower electronic states, 2 runs (100 to 108 atoms): 55 to 79 s each on 16 vCPUs (AMD EPYC, Intel Xeon).", "RPBE single point on a slab in our DFT code, with a search for lower electronic states, 2 runs (100 to 108 atoms): 33 to 44 s each on 16 vCPUs (AMD EPYC, Intel Xeon).", "rev-vdW-DF2 force constants of an adsorbate by finite differences in our DFT code, 2 runs (108 atoms): 406 to 1,666 s each on 16 vCPUs (AMD EPYC, Intel Xeon)."]}